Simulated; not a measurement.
{"formula": "ThFe4P12", "space_group": "Im-3", "property": "phonon spectrum", "method": {"name": "harmonic phonons by finite displacements in r²SCAN", "program": "The DFT code for the forces and phonopy 4.13 for the interpolation, with our own scripts for the force constants and sums", "known_error": "In our tests of r²SCAN on insulators without moments, the highest optical frequency at Γ, without any longitudinal shift, was typically 1.3% from the measured one (91 crystals) and the entropy at 298 K 1.2% (62), with nine in ten within about 6 and 4%, but one soft polar mode was 30% too low."}, "notes": ["The force constants are from frozen waves at 3 distinct wavevectors, on a superlattice that is at least 13 Å across.", "The LO–TO splitting is from Born charges and ε∞ found by perturbation theory with r²SCAN.", "The optical frequencies at Γ are without the shift of the longitudinal modes.", "The sums over the modes are given whether or not the crystal survives to each temperature, and leave out anharmonicity and thermal expansion.", "An instability between the calculated wavevectors could be missed, as could a weak one to a uniform strain.", "The Debye temperature is that of a Debye spectrum with the same mean frequency, and can lie far from the usual one, which rests on the sound waves.", "The dispersion's lines are in the reciprocal axes of the conventional cell, and run from Γ up to the wave that doubles the primitive cell. A point with * is interpolated, which is least sure for the lowest branches, and can make a real mode imaginary. At ζ = 0 the longitudinal modes have their shift for that direction.", "The vibrations are calculated without spin–orbit coupling, which can shift them with such heavy atoms."], "values": {"has_imaginary_modes": false, "highest_frequency_cm-1": 454, "optical_frequencies_at_gamma_cm-1": [95, 95, 95, 232, 232, 232, 242, 274, 274, 274, 278, 278, 278, 278, 278, 305, 305, 305, 309, 309, 309, 338, 338, 338, 348, 348, 348, 348, 348, 354, 378, 387, 387, 387, 399, 399, 403, 403, 403, 404, 404, 404, 410, 410, 429, 430, 430, 430], "highest_longitudinal_frequency_at_gamma_cm-1": 446, "frequencies_at_zone_boundary_cm-1": {"N": [73, 83, 91, 164, 166, 175, 179, 228, 230, 231, 243, 244, 246, 261, 265, 267, 279, 285, 289, 298, 302, 313, 314, 324, 335, 339, 340, 361, 362, 365, 366, 366, 375, 377, 379, 383, 384, 384, 390, 390, 400, 407, 408, 418, 421, 422, 422, 427, 432, 432, 437], "H": [81, 81, 81, 183, 183, 183, 201, 201, 201, 234, 234, 234, 256, 256, 256, 289, 289, 289, 299, 307, 307, 326, 326, 326, 349, 349, 349, 359, 359, 359, 362, 362, 367, 367, 367, 373, 373, 380, 380, 380, 400, 400, 400, 405, 413, 413, 413, 431, 444, 444, 454]}, "dispersion_cm-1": {"(ζ, 0, 0)": {"ζ = 0": [0, 0, 0, 95, 95, 105, 232, 232, 233, 242, 274, 274, 277, 278, 278, 279, 279, 279, 305, 305, 309, 309, 309, 312, 338, 338, 343, 348, 348, 348, 348, 348, 354, 378, 387, 387, 399, 399, 402, 403, 403, 404, 404, 404, 410, 410, 429, 430, 430, 430, 446], "ζ = 1/2*": [71, 73, 92, 130, 132, 188, 209, 219, 223, 232, 235, 242, 262, 268, 270, 270, 274, 292, 294, 303, 310, 312, 318, 322, 338, 338, 346, 354, 358, 358, 361, 364, 366, 375, 378, 386, 387, 388, 391, 391, 396, 403, 408, 410, 417, 421, 424, 426, 435, 438, 441], "ζ = 1": [81, 81, 81, 183, 183, 183, 201, 201, 201, 234, 234, 234, 256, 256, 256, 289, 289, 289, 299, 307, 307, 326, 326, 326, 349, 349, 349, 359, 359, 359, 362, 362, 367, 367, 367, 373, 373, 380, 380, 380, 400, 400, 400, 405, 413, 413, 413, 431, 444, 444, 454]}, "(ζ, ζ, 0)": {"ζ = 0": [0, 0, 0, 95, 95, 105, 232, 232, 233, 242, 274, 274, 277, 278, 278, 279, 279, 279, 305, 305, 309, 309, 309, 312, 338, 338, 343, 348, 348, 348, 348, 348, 354, 378, 387, 387, 399, 399, 402, 403, 403, 404, 404, 404, 410, 410, 429, 430, 430, 430, 446], "ζ = 1/4*": [62, 68, 84, 110, 112, 144, 219, 224, 234, 235, 248, 253, 262, 268, 271, 282, 286, 290, 295, 303, 303, 312, 312, 326, 327, 336, 338, 353, 355, 355, 361, 363, 365, 379, 380, 381, 393, 393, 393, 396, 399, 409, 411, 415, 415, 420, 424, 427, 429, 430, 442], "ζ = 1/2": [73, 83, 91, 164, 166, 175, 179, 228, 230, 231, 243, 244, 246, 261, 265, 267, 279, 285, 289, 298, 302, 313, 314, 324, 335, 339, 340, 361, 362, 365, 366, 366, 375, 377, 379, 383, 384, 384, 390, 390, 400, 407, 408, 418, 421, 422, 422, 427, 432, 432, 437]}, "(ζ, ζ, ζ)": {"ζ = 0": [0, 0, 0, 95, 95, 105, 232, 232, 233, 242, 274, 274, 277, 278, 278, 279, 279, 279, 305, 305, 309, 309, 309, 312, 338, 338, 343, 348, 348, 348, 348, 348, 354, 378, 387, 387, 399, 399, 402, 403, 403, 404, 404, 404, 410, 410, 429, 430, 430, 430, 446], "ζ = 1/2*": [85, 85, 85, 185, 185, 192, 192, 192, 214, 214, 214, 260, 274, 274, 274, 283, 283, 283, 283, 298, 298, 300, 300, 300, 337, 337, 337, 368, 368, 368, 371, 371, 373, 373, 373, 385, 385, 385, 399, 399, 403, 408, 408, 408, 420, 423, 423, 423, 433, 433, 433], "ζ = 1": [81, 81, 81, 183, 183, 183, 201, 201, 201, 234, 234, 234, 256, 256, 256, 289, 289, 289, 299, 307, 307, 326, 326, 326, 349, 349, 349, 359, 359, 359, 362, 362, 367, 367, 367, 373, 373, 380, 380, 380, 400, 400, 400, 405, 413, 413, 413, 431, 444, 444, 454]}}, "density_of_states": {"bin_width_cm-1": 25, "percent_of_modes": [0, 0, 1, 5, 1, 1, 2, 3, 4, 6, 8, 8, 8, 6, 12, 15, 11, 8, 0]}, "mean_frequency_cm-1": 315, "mean_frequency_by_element_cm-1": {"Th": 91, "Fe": 309, "P": 335}, "debye_temperature_of_the_mean_frequency_K": 604, "widest_gap_cm-1": 0, "zero_point_energy_meV_per_atom": 58.5, "vibrational_free_energy_meV_per_atom": {"50 K": 58, "100 K": 57, "200 K": 50, "298 K": 35, "600 K": -51, "1000 K": -221}, "vibrational_entropy_J_per_K_mol_atoms": {"50 K": 0.7, "100 K": 3.3, "200 K": 11.3, "298 K": 18.7, "600 K": 34.4, "1000 K": 46.7}, "isochoric_heat_capacity_J_per_K_mol_atoms": {"50 K": 1.7, "100 K": 6.8, "200 K": 16.4, "298 K": 20.4, "600 K": 23.7, "1000 K": 24.5}, "isochoric_specific_heat_at_298_K_J_per_g_K": 0.42, "mean_on_site_force_constant_N_per_m": {"Th": 147, "Fe": 337, "P": 216}, "rms_displacement_along_one_axis_at_298_K_Å": {"Th": 0.069, "Fe": 0.047, "P": 0.058}, "rms_displacement_along_one_axis_at_0_K_Å": {"Th": 0.03, "Fe": 0.033, "P": 0.042}}, "structure": {"cell": {"a": 7.781}, "sites": [["Th", "2a", 0, 0, 0], ["Fe", "8c", 0.25, 0.25, 0.25], ["P", "24g", 0, 0.1517, 0.3516]], "relaxed_in": "r²SCAN", "starting_structure": "a measured one from the Crystallography Open Database"}, "ground_state": {"method": "r²SCAN", "program": "dft", "energy_above_hull_meV_per_atom": 0, "magnetic_order": "none"}, "notes_on_the_results": {"notes": ["The zone's boundary is listed only where a wave doubles the cell. The softest mode there has 93% of its kinetic energy on Th, and moves the atoms mostly across the wavevector. Th moves furthest.", "The spectrum has no gap wider than 6 cm⁻¹.", "The remaining notes are on the crystal's structure and ground state.", "At its size, the gap in r²SCAN is typically 20 to 40% too narrow, by our tests, and can be under half the real one."]}, "run_times": {"this_property": ["r²SCAN single point (17 atoms, 6×6×6 k-mesh): 17 s on 4 vCPUs (AMD EPYC).", "r²SCAN single point, 24 runs: from 13 s (17 atoms, 6×6×6 k-mesh) to 56 s (34 atoms, 108 k-points) on 16 vCPUs (AMD EPYC), summing to 17 min.", "r²SCAN DFPT permittivity and Born charges with their ground state (17 atoms, 6×6×6 k-mesh, further k-points of its own for the field's response): 26 s on 16 vCPUs (AMD EPYC).", "phonopy, phonon spectrum and thermal properties from given force constants (17 atoms): 2 s on 4 vCPUs (AMD EPYC).", "phonopy, phonon density of states from given force constants (17 atoms): 2 s on 4 vCPUs (AMD EPYC).", "phonopy, phonon dispersion from given force constants (17 atoms): 2 s on 4 vCPUs (AMD EPYC).", "Together these used 4.8 vCPU-hours."]}}